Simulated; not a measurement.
{"formula": "Ag3Mo2O8", "space_group": "Cmce", "property": "Bader charges", "method": {"name": "r²SCAN, with Bader's analysis of the density", "program": "our DFT code", "known_error": "In our tests on over 100 crystals, our DFT code's and VASP's mean charges of an element differed by 0.01 e in the median, and by about 0.3 e at most, in perchlorates, where our DFT code's match a calculation with all the electrons."}, "notes": ["Sites are numbered by element in the order of the structure's list, and are given only where an element's atoms differ by 0.05 e or more.", "A Bader charge is not an oxidation state: in a salt it's usually smaller, and in an alloy it also counts how the atoms share the space.", "Our own script averages the atoms' charges, and gives any maximum of the density on a bond between two like atoms of a non-metal or metalloid to those atoms.", "Electrons between the atoms, as in an electride, count as an atom's unless the density has a maximum there.", "The remaining notes are on the crystal's structure and ground state.", "Without a U, r²SCAN can turn an insulating oxide or halide with moments into a metal.", "r²SCAN can give a metal moments that are too large, or that the real one lacks, and can choose the wrong order."], "caution": "The crystal's structure or ground state is in some doubt; see the notes after the results.", "values": {"mean_charges_e": {"Ag": 0.91, "Mo": 2.67, "O": -1.01}, "charges_of_unlike_sites_e": {"Ag1": 0.8, "Ag2": 0.97, "O1": -1.05, "O2": -1.01, "O3": -0.99}, "mean_basin_volumes_Å3": {"Ag": 16.7, "Mo": 11.4, "O": 15.1}}, "structure": {"cell": {"a": 6.947, "b": 12.777, "c": 8.724}, "sites": [["Ag", "4a", 0, 0, 0], ["Ag", "8e", 0.25, 0.1254, 0.25], ["Mo", "8f", 0, 0.1314, 0.6121], ["O", "8f", 0, 0.0222, 0.7402], ["O", "8f", 0, 0.2508, 0.2183], ["O", "16g", 0.2106, 0.1238, 0.4977]], "relaxed_in": "r²SCAN", "starting_structure": "a calculated one from the Alexandria database"}, "ground_state": {"method": "r²SCAN", "program": "our DFT code", "energy_above_hull_meV_per_atom": 31, "magnetic_order": "ferromagnetic", "kind_of_order_is_decided_in_this_method": false}, "notes_on_the_results": {"notes": ["The remaining notes are on the crystal's structure and ground state.", "The magnetic order is undecided, since the lowest states are too close to rank with confidence."]}, "run_times": {"this_property": ["Our DFT code, r²SCAN single point with Bader charges (26 atoms, 240 k-points, spin-polarised): 60 s on 16 vCPUs (AMD EPYC)."]}}